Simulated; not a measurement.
{"formula": "Li2MgHfO4", "space_group": "I-4m2", "property": "refractive index and optical absorption", "method": {"name": "r²SCAN by independent particles, moved to HSE06's gap, without excitons, local fields, phonons or spin–orbit coupling", "program": "dft", "known_error": "In our tests on 54 crystals with direct gaps over 1.2 eV, it missed the refractive index measured below the gap by 3% on average, while Abbe numbers were about a quarter too high, and absorption near the edge was often only half the measured."}, "notes": ["The remaining notes are on the crystal's structure and ground state.", "The gap in r²SCAN is typically 20 to 30% too narrow, by our tests."], "values": {"refractive_index_at_long_wavelengths": 1.84, "electronic_permittivity": 3.4, "refractive_index_at_589_nm": 1.87, "refractive_index_at_589_nm_by_polarisation": {"across c": 1.85, "along c": 1.91}, "birefringence_at_long_wavelengths": 0.063, "birefringence_at_589_nm": 0.067, "abbe_number": 51, "onset_of_direct_absorption_at_1_per_μm_eV": 6.64, "onset_above_band_gap_eV": 1.39, "onset_of_direct_absorption_at_10_per_μm_eV": 7.08, "direct_absorption_at_589_nm_per_μm": 0, "efficiency_of_an_ideal_solar_cell_0.5_μm_thick_by_direct_absorption_percent": 0.0}, "structure": {"cell": {"a": 4.178, "c": 8.976}, "sites": [["Li", "2a", 0, 0, 0], ["Li", "2c", 0, 0.5, 0.25], ["Mg", "2b", 0, 0, 0.5], ["Hf", "2d", 0, 0.5, 0.75], ["O", "4e", 0, 0, 0.2631], ["O", "4f", 0, 0.5, 0.5206]], "relaxed_in": "r²SCAN", "starting_structure": "a calculated one, made by putting other elements into a structure from the Materials Project or the Crystallography Open Database and relaxing it with the learned potential PET-OMat"}, "ground_state": {"method": "r²SCAN", "program": "dft", "energy_above_hull_meV_per_atom": 13, "magnetic_order": "none"}, "notes_on_the_results": {"notes": ["Every transition is moved up by 1.09 eV, which makes the least direct gap 5.46 eV, as in HSE06. The band gap in HSE06 is 5.25 eV, and without phonons nothing is absorbed between the two.", "The transition across r²SCAN's least direct gap, at Γ, is forbidden or nearly so: its Kane energy 2|p|²/m is under 0.01 eV. The first transition at that point whose mean Kane energy is 1 eV or more lies 1.21 eV higher.", "Direct absorption that is under 1 per μm, but can still matter in a thick piece, begins at the least direct gap of 5.46 eV.", "Some polarisation reaches 1 per μm at 6.63 eV, and at 7.13 eV all of them do, a spread of 0.49 eV. By axis, it is first reached at 6.63 eV across c and 7.13 eV along c.", "Up to 12 eV, the mean ε₂, smoothed by 0.1 eV, has peaks of 4.9 at 8.5 eV, 4.0 at 10.1 eV and 4.4 at 11.0 eV.", "The onsets share the error of HSE06's gap. In our tests on crystals other than halides to which it gave 4 to 6 eV, HSE06 missed 14 measured band gaps by 0.4 eV on average, nearly always too narrow, and 28 edges of absorption by as much, either way."]}, "run_times": {"this_property": ["HSE06 single point with band energies (8 atoms, 75 k-points, bands at 4 k-points): 15 s on 16 vCPUs (AMD EPYC).", "r²SCAN single point with independent-particle optics (8 atoms, 200 k-points, 100-point k-mesh for the optics, 58 bands, k·p interpolation between the k-points): 20 s on 4 vCPUs (Intel Xeon).", "r²SCAN single point with independent-particle optics (8 atoms, 200 k-points, 1 k-point for the optics, 18 empty bands): 8 s on 4 vCPUs (Intel Xeon).", "Together these used 5.9 vCPU-minutes."]}}